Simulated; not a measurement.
{"formula": "Li3Nd3W2O12", "space_group": "Ia-3d", "property": "lattice thermal conductivity", "of": {"temperature_K": 300}, "method": {"name": "the phonons' Boltzmann equation with three-phonon, four-phonon and isotope scattering, and wave-like tunnelling between branches, on forces from r²SCAN", "program": "Our DFT code, phono3py 4.13 and FourPhonon 1.3, with our own scripts for the force constants", "known_error": "Our test against measurement left out runs that failed such a check."}, "notes": ["The crystal is taken as perfectly ordered, and any mixing of its elements on one kind of site, as in a solid solution, would usually lower the conductivity, and greatly if their masses differ widely.", "The 4f levels of Nd, which scatter phonons and hold heat in a real crystal, are left out.", "Wavevectors q are in the reciprocal axes of the conventional cell.", "Our tests of these vibrations against measurement had no crystal with a partly filled 4f shell in the core.", "The values leave out spin–orbit coupling.", "The remaining notes are on the crystal's structure and ground state.", "Nd is calculated as trivalent, with its 4f electrons held in the core, so their moment and levels are left out. Its PAW file is pslibrary's, regenerated with an added f projector that was set by agreement with VASP.", "The gap in r²SCAN is usually too narrow, but the 4f levels that are left out, above all Pr's and Tb's, can really lie inside a wide gap, and make the real one narrower still.", "The ground state's values with spin–orbit coupling are our DFT code's without it, plus the changes that VASP finds in r²SCAN, since our DFT code can't add it with our PAW files that hold 4f electrons in the core."], "caution": "Some of these results are doubtful; see the notes after them.", "values": {"conductivity_W_per_m_K": null}, "structure": {"cell": {"a": 12.488}, "sites": [["Li", "24d", 0.375, 0, 0.25], ["Nd", "24c", 0.125, 0, 0.25], ["W", "16a", 0, 0, 0], ["O", "96h", 0.0289, 0.0513, 0.6427]], "relaxed_in": "r²SCAN", "starting_structure": "a calculated one from the Materials Project"}, "ground_state": {"method": "r²SCAN", "program": "our DFT code", "energy_above_hull_meV_per_atom": 0, "magnetic_order_without_4f_moments": "none"}, "notes_on_the_results": {"notes": ["The conductivity isn't settled, since the mesh of phonons is too coarse for it.", "The solution itself came to 4.13 W/(m K), as a mean over directions. That and the figures below may be far off, and count as no values. The force constants were fitted to the forces in 18 randomly displaced supercells, with Born charges found by perturbation theory in our DFT code with r²SCAN.", "The heat capacity is 2.55 MJ/(m³ K). In displacements as large as classical thermal motion's, the cubic forces are 16% of the harmonic ones. The strongest bonds set that figure, which says little of a loosely held atom. Over all the modes, most of which carry little heat, the phonons' widths are on average 2.5% of their frequencies. Four-phonon collisions make 3% of the scattering of those that carry the heat.", "Half of the heat is carried by phonons below 42 cm⁻¹, and nine tenths below 94, in a spectrum that reaches 808 and whose widest gap runs from 728 to 798. Half is carried by free paths of over 94 nm, in modes that hold 0.16% of the heat capacity. Half is carried by phonons that are faster than 2.9 km/s, and half by those that live longer than 25 ps. These medians follow whichever modes still carry the heat, so more scattering can raise them.", "By frequency, 32% of the heat is carried below 40 cm⁻¹, and from there, in steps of 20 cm⁻¹, the shares are 42, 11, 5, 2, 2 and 1%, with 5% above 160. By branch, counted from the lowest at each wavevector, the first 6 carry 39, 15, 21, 0, 0 and 3%, and the other 234 together 21%.", "These are the 8 modes with the largest shares of the heat on this mesh of 125 wavevectors, each with its number of equivalent wavevectors, its frequency, speed and lifetime, and their joint share: branch 1 at q = (1/5, 1/5, 0), ×12, 24 cm⁻¹, 3.0 km/s, 120 ps, 23.2%; branch 3 at q = (1/5, 1/5, 0), ×12, 43 cm⁻¹, 5.5 km/s, 30 ps, 20.2%; branch 1 at q = (2/5, 1/5, 1/5), ×24, 41 cm⁻¹, 2.9 km/s, 24 ps, 6.5%; branch 2 at q = (2/5, 1/5, 1/5), ×24, 41 cm⁻¹, 2.9 km/s, 18 ps, 4.7%; branch 9 at q = (2/5, 1/5, 1/5), ×24, 73 cm⁻¹, 4.0 km/s, 8.4 ps, 4.3%; branch 2 at q = (2/5, 0, 0), ×6, 33 cm⁻¹, 2.8 km/s, 54 ps, 3.9%; branch 1 at q = (2/5, 0, 0), ×6, 33 cm⁻¹, 2.8 km/s, 54 ps, 3.9%; branch 2 at q = (3/5, 1/5, 0), ×24, 50 cm⁻¹, 2.5 km/s, 15 ps, 2.6%. The modes nearest Γ also stand for the longer waves that the mesh misses, so their shares, and those of the lowest frequencies, depend on the mesh.", "It would be 3% higher without four-phonon scattering, 7% higher with one isotope of each element, and 1% higher by relaxation times. Tunnelling between modes gives 19% of it, or 0.79 W/(m K), which is left out of the shares of the heat above. Our own correction for the longest sound waves, which phono3py's mesh samples poorly, gives 19% of the conductivity. In grains of 100 nm, whose walls scatter every phonon, it is 2.46 W/(m K), or 60% as much. That includes 0.79 W/(m K) of tunnelling, which was calculated again with the walls' scattering added to the modes' widths. Of the heat in those grains, tunnelling aside, half is carried below 50 cm⁻¹ and nine tenths below 149, and the lowest three branches carry 56%. Tunnelling isn't calculated again for the mean values without four-phonon scattering and with one isotope of each element, but is held at 0.79 W/(m K).", "By the fitted force constants, the lowest optical mode at Γ is 55 cm⁻¹, with 47% of its kinetic energy on Nd and 45% on W; and the lowest mode of the waves that double the cell, at N, is 52 cm⁻¹, moving the atoms mostly across the wavevector, with 46% of its kinetic energy on Nd, 40% on W and 13% on O. A mode can be low because its atoms are heavy, so these shares needn't show which atom is held most loosely.", "A separate calculation of its harmonic spectrum, by frozen waves, found no imaginary mode at its own wavevectors."]}, "run_times": {"this_property": ["Drawing of randomly displaced supercells: 7 s on 4 vCPUs (AMD EPYC).", "Our DFT code, r²SCAN single point, 22 runs: from 35 s (240 atoms, 2 k-points) to 3.4 min (400 atoms, 2 k-points) on 16 vCPUs (Intel Xeon), summing to 37 min.", "Our DFT code, r²SCAN DFPT permittivity and Born charges with their ground state (80 atoms, 3×3×3 k-mesh): 5.8 min on 16 vCPUs (Intel Xeon).", "phono3py and FourPhonon, phonon Boltzmann transport with three-phonon scattering and randomly sampled four-phonon processes, after a fit of force constants to given forces (80 atoms, 125 three-phonon q-points): 14 min on 16 vCPUs (Intel Xeon).", "Together these used 15 vCPU-hours."]}}